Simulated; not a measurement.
{"formula": "LiCePO", "space_group": "P4/nmm", "property": "spin–orbit splittings at the band edges", "method": {"name": "r²SCAN with spin–orbit coupling", "program": "dft", "known_error": "In our tests on 11 semiconductors with no atom heavier than tellurium, r²SCAN's split-off energies were typically 5% under the measured ones (in Carrier and Wei, arXiv:cond-mat/0403409), while its gaps are usually too narrow, and its spin splittings have had only one test against measurement (Sakano et al., arXiv:1205.3005)."}, "notes": ["The bands, and so the gap, were made self-consistent with spin–orbit coupling, with no atom moved.", "The crystal has an inversion, which with time reversal keeps every level twofold, so no band's spins are split."], "caution": "Some of these results are doubtful; see the notes after them.", "values": {"r²SCAN_gap_without_the_coupling_eV": 0.24, "r²SCAN_gap_with_the_coupling_eV": 0.14, "valence_top_at": "Γ", "conduction_bottom_at": "Γ", "valence_spin_splitting_meV": 0, "valence_spin_splitting_coefficient_α_eV_Å": 0, "conduction_spin_splitting_meV": 0, "conduction_spin_splitting_coefficient_α_eV_Å": 0}, "structure": {"origin_choice": 2, "cell": {"a": 3.855, "c": 8.682}, "sites": [["Li", "2a", 0.75, 0.25, 0], ["Ce", "2c", 0.25, 0.25, 0.352], ["P", "2c", 0.25, 0.25, 0.8141], ["O", "2b", 0.75, 0.25, 0.5]], "relaxed_in": "r²SCAN", "starting_structure": "a calculated one, made by putting other elements into a structure from the Materials Project or the Crystallography Open Database and relaxing it with the learned potential PET-OMat"}, "ground_state": {"method": "r²SCAN", "program": "dft", "energy_above_hull_meV_per_atom": 38, "magnetic_order": "none"}, "notes_on_the_results": {"notes": ["In so narrow a gap the coupling may have inverted the bands, which this calculation doesn't check.", "Without the coupling, neither edge is a threefold level that lies clear of the other bands, so no split-off energy is given.", "The remaining notes are on the crystal's structure and ground state.", "In r²SCAN, a gap as narrow as this crystal's is often half the real one, or less."]}, "run_times": {"this_property": ["r²SCAN+SOC single point with band energies (8 atoms, 147 k-points, with a search for the band edges over many further k-points): 4 s on 16 vCPUs (AMD EPYC)."]}}